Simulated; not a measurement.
{"formula": "Ti6InGa", "space_group": "P-6m2", "property": "orbital make-up of the electronic states", "method": {"name": "r²SCAN, with Löwdin's projections of the states", "program": "our DFT code", "known_error": "In our tests on 61 crystals, our DFT code and VASP agreed within 0.05 eV on a centre and 1 point on a share nine times in ten, but another choice of orbitals often changes a share by 10 to 60% of itself, and typically moves a centre by 0.1 eV, or by 0.3 for an early metal's d and 0.7 for a metal's p."}, "notes": ["Our DFT code projects the states on free atoms' orbitals, made orthogonal by Löwdin's method, and our own script averages over energy, so counts and shares are approximate.", "A shell's centre is the mean energy of the middle 80% of its filled states, over all its element's atoms, and its marks are the means around their 10% and 90% points. Its count includes its share of the bonds, so a formally empty shell has one too.", "Energies are from the Fermi level, and states are counted down to −17 eV. A shell may have gaps between its marks, so its centre is a mean and needn't be a level. Weight in a distant band can pull a mark far out, and the centre too.", "Densities of states are of both spins, and are converged to about 5%, except beside narrow peaks and in dips. Those at the Fermi level are averaged over about 0.1 eV, so beside a steep edge they take in its tail.", "The rest of the states lies in shells that aren't named, such as most elements' outer s, or in no orbital, as between the atoms. Most metals' empty p shells aren't projected on, so their neighbours' counts and shares take in part of that weight.", "These states are calculated without spin–orbit coupling, which would split In 5p."], "values": {"filled_shells": {"Ti 3d": {"electrons_per_atom": 2.9, "centre_eV": -1.17, "lower_mark_eV": -3.1, "upper_mark_eV": -0.3}, "In 5s": {"electrons_per_atom": 1.2, "centre_eV": -6.41, "lower_mark_eV": -7.7, "upper_mark_eV": -3.7}, "In 5p": {"electrons_per_atom": 2.7, "centre_eV": -2.49, "lower_mark_eV": -4.4, "upper_mark_eV": -1.0}, "Ga 4s": {"electrons_per_atom": 1.2, "centre_eV": -6.67, "lower_mark_eV": -7.8, "upper_mark_eV": -4.0}, "Ga 4p": {"electrons_per_atom": 2.7, "centre_eV": -2.36, "lower_mark_eV": -4.3, "upper_mark_eV": -1.0}}, "states_at_the_fermi_level_per_eV_per_atom": 0.45, "mean_states_per_eV_per_atom_in_ranges_from_the_fermi_level": {"−1.5 to 0 eV": 1.07, "−0.3 to 0 eV": 1.14, "0 to 0.3 eV": 0.48, "0 to 1.5 eV": 1.06}, "shares_at_the_fermi_level_percent": {"Ti 3d": 88, "In 5p": 3, "Ga 4p": 3, "the rest": 6}, "states_at_the_fermi_level_per_eV_per_atom_of_its_element": {"Ti 3d": 0.53, "In 5s": 0.005, "In 5p": 0.11, "Ga 4s": 0.006, "Ga 4p": 0.1}}, "structure": {"cell": {"a": 5.799, "c": 4.728}, "sites": [["Ti", "3j", 0.4967, 0.5033, 0], ["Ti", "3k", 0.8326, 0.1674, 0.5], ["In", "1a", 0, 0, 0], ["Ga", "1d", "1/3", "2/3", 0.5]], "relaxed_in": "r²SCAN", "starting_structure": "a calculated one from the Open Quantum Materials Database"}, "ground_state": {"method": "r²SCAN", "program": "our DFT code", "energy_above_hull_meV_per_atom": 24, "magnetic_order": "ferrimagnetic"}, "notes_on_the_results": {"notes": ["Within 1.5 eV of the Fermi level the density of states, per eV and atom and averaged over about 0.1 eV, is highest (2.01) at +0.75 eV. It stays above half of that from +0.28 to +0.97 eV. Within 1.5 eV of the Fermi level it is lowest (0.37) at +0.10 eV.", "The remaining notes are on the crystal's structure and ground state.", "Its opposed Ti moments are equal, as in an antiferromagnet, and it counts as ferrimagnetic only because no symmetry relates their sites. Only some starts reach its moments, and DFT often gives such a metal moments that the real one lacks, so this one's may not be real."]}, "run_times": {"this_property": ["Our DFT code, r²SCAN single point with density of states (8 atoms, 392 k-points, 2,366-point k-mesh for the density of states, spin-polarised): 37 s on 16 vCPUs (AMD EPYC)."]}}